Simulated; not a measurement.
{"formula": "Ba2InAlO5", "space_group": "P6_3/mmc", "property": "electric field gradients and quadrupole couplings", "method": {"name": "r²SCAN", "program": "dft", "known_error": "In our tests on 74 crystals, 83 quadrupole couplings of various elements lay typically 10% from the measured ones, and within 25% four times in five, though small ones can be far off."}, "notes": ["The gradients are for atoms at rest. Vzz is the tensor's principal value of largest size. A coupling is the size of eQVzz/h, for the isotope's tabulated quadrupole moment Q (Stone, IAEA, INDC(NDS)-0833, 2021). A site's number counts its element's sites in the structure's order.", "Spin–orbit coupling is left out, which can move the gradients at and beside In. In our tests it moved some heavy elements' by next to nothing, and Bi's in Bi₂Se₃ by over half.", "The remaining notes are on the crystal's structure and ground state.", "A real form can lie above another if it is made at high pressure or temperature. DFT can also misrank two forms, as r²SCAN puts rutile above anatase, and hcp Co above bcc.", "The gap of an oxide of Zn, Cd, In or tetravalent Sn in r²SCAN is often half the real one."], "values": {"sites": {"Ba1": {"Vzz_1e21_V_per_m2": 13.2, "asymmetry": 0.0, "isotope": "137Ba", "quadrupole_coupling_size_MHz": 75.2, "highest_NQR_line_MHz": 37.6}, "Ba2": {"Vzz_1e21_V_per_m2": -24.4, "asymmetry": 0.0, "isotope": "137Ba", "quadrupole_coupling_size_MHz": 139, "highest_NQR_line_MHz": 69.5}, "Ba3": {"Vzz_1e21_V_per_m2": 10.6, "asymmetry": 0.0, "isotope": "137Ba", "quadrupole_coupling_size_MHz": 60.7, "highest_NQR_line_MHz": 30.4}, "In": {"Vzz_1e21_V_per_m2": -2.63, "asymmetry": 0.0, "isotope": "115In", "quadrupole_coupling_size_MHz": 49.0, "highest_NQR_line_MHz": 8.17}, "Al": {"Vzz_1e21_V_per_m2": -0.43, "asymmetry": 0.0, "Vzz_axis": "along c (towards a neighbouring O)", "isotope": "27Al", "quadrupole_coupling_size_MHz": 1.52, "highest_NQR_line_MHz": 0.456}, "O1": {"Vzz_1e21_V_per_m2": 1.51, "asymmetry": 0.0, "isotope": "17O", "quadrupole_coupling_size_MHz": 0.934, "highest_NQR_line_MHz": 0.28}, "O2": {"Vzz_1e21_V_per_m2": 6.75, "asymmetry": 0.11, "isotope": "17O", "quadrupole_coupling_size_MHz": 4.18, "highest_NQR_line_MHz": 1.25}, "O3": {"Vzz_1e21_V_per_m2": 3.49, "asymmetry": 0.16, "isotope": "17O", "quadrupole_coupling_size_MHz": 2.16, "highest_NQR_line_MHz": 0.645}}}, "structure": {"cell": {"a": 5.86, "c": 19.765}, "sites": [["Ba", "2a", 0, 0, 0], ["Ba", "2c", "1/3", "2/3", 0.25], ["Ba", "4f", "1/3", "2/3", 0.6057], ["In", "4f", "1/3", "2/3", 0.0667], ["Al", "4e", 0, 0, 0.1631], ["O", "2b", 0, 0, 0.25], ["O", "6g", 0.5, 0, 0], ["O", "12k", 0.1633, 0.3266, 0.1338]], "relaxed_in": "r²SCAN", "starting_structure": "a measured one from the Crystallography Open Database"}, "ground_state": {"method": "r²SCAN", "program": "dft", "energy_above_hull_meV_per_atom": 18, "magnetic_order": "none"}, "notes_on_the_results": {"notes": ["By Löwdin's projections, Al's p orbital along the axis of Vzz holds 0.44 electrons, and the two across it 0.45 each on average. These counts move charge from anions to cations, so they compare only between sites with like neighbours, and to about 0.03 electron. In our tests an imbalance of under 0.2 electron followed the gradient poorly.", "The remaining notes are on the crystal's structure and ground state.", "The crystal lies 18 meV per atom above another structure of this formula, one built by analogy with a form of Ba₂InGaO₅, in space group Imma."]}, "run_times": {"this_property": ["r²SCAN single point with electric field gradients (36 atoms, 98 k-points): 13 s on 16 vCPUs (AMD EPYC).", "r²SCAN single point (36 atoms, 98 k-points): 19 s on 16 vCPUs (AMD EPYC).", "Together these used 8.5 vCPU-minutes."]}}